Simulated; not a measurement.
{"material": "amorphous Ti₀.₈La₀.₂O₁.₉ on monolayer MoS₂", "family": "amorphous insulators on monolayer channels", "design": {"channel": "MoS2", "host": "Ti", "guest": "La", "share": 0.2, "nitrogen": 0}, "what": "one periodic stack of amorphous Ti₀.₈La₀.₂O₁.₉ and monolayer MoS₂, with two interfaces", "formula": "La8Mo12Ti32H8O80S24", "method": "A stack is periodic, with one perfect trigonal prismatic sheet of 12 formula units between the two faces of a film of the insulator. The film was melted and quenched alone by the learned potential PET-MAD, with every mass set to 25 u, and four hydrogens on each face, which extra anions balance (two H₂O in an oxide). Restraints kept it within 21 Å, the anions apart, and each hydrogen on an anion near its face. That potential, with D3's dispersion, laid the sheet on the film and set the stack's height. Then r²SCAN+rVV10 relaxed its atoms for up to about eight steps at Γ, and r²SCAN at one other k-point lined up the sheet and the film's middle by the potentials at their atoms. The insulator's edges are medians over 6 cells of the glass alone, which PET-MAD quenched and r²SCAN relaxed. They are from PBE0 with 1/ε∞ of exact exchange, in one snapshot of PET-MAD's zero-point and 300 K vibrations. The sheet is cut from the 2H crystal, as r²SCAN+rVV10 relaxes that. Its edges are the free sheet's in HSE06, each moved as spin–orbit coupling moves r²SCAN's. The code is our DFT code, but for the crystal, the spin–orbit shifts and the glass's ε∞, which are VASP's.", "check_against_measurements": {"summary": "This method failed its check, against 20 barriers for holes by photoemission on MoS₂ and WS₂ of one or more layers. A change of insulator was 1.31 eV off (root mean square), where 0.5 was allowed and predicting no change gives 1.28. The values were 1.0 eV off, and the worst, one each of TiO₂ and ZnO, 2.5 eV. Three changes of channel on silica were 0.95 eV off, against 0.57. Six conduction edges by internal photoemission were from 0.4 eV too low to 1.4 eV too high. These figures are from before hydrogen was tethered to the anions in the melt. The channel's gap, which the barrier for electrons subtracts, is unchecked, as are the density, the permittivity and the bonds.", "properties": {}}, "caveats": ["The barriers rest on the dipoles of the film's faces, which the potential and the assumed amount of hydrogen set, and the standard errors leave that out. The potential feels no long-range field, and nothing keeps a film unpolarised. So a stack's barriers are for the film's middle, between faces whose own can differ by 2 eV. An insulator that is grown on a sheet may meet it quite differently, and its screening of the sheet's gap isn't included.", "A stack has a gap if r²SCAN gives it over 0.3 eV at its one k-point. The others are averaged in, and the mean is unsound if they are the majority.", "By our own rule, a cell is partly crystallised if its cations' strongest Bragg peak is over half a perfect crystal's. Glassy ones have 0.15 to 0.4 of it, and some lie between.", "The hybrid's gaps of these glasses can miss those of real films by about 2 eV either way. Silica's is 9.9 eV against a measured 8.9 (Afanas'ev and Stesmans, 2000).", "The quick quench leaves defects in some films, such as molecules of water, or silicon with under four anions."], "against_photoemission": "This very pair wasn't compared. In the check's TiO₂ on monolayer MoS₂, the barrier for holes is within 0.1 eV of one group's measured value. In the check's TiO₂ on multilayer MoS₂, the barrier for holes is 2.49 eV above one group's measured value. Those two groups' measurements conflict by about 2.5 eV, once the calculated change with thickness is allowed for. This design may miss by another amount.", "this_stack": {"electron_barrier_ev": 1.562, "hole_barrier_ev": 1.181, "r2scan_gap_at_one_k_point_ev": 2.138}, "mean_of_all_stacks": {"electron_barrier_ev": 1.113, "hole_barrier_ev": 1.63, "percent_with_a_gap": 100.0}, "partly_crystallised": false, "strongest_bragg_peak_of_the_cations": 0.227, "closest_pair_across_without_hydrogen": {"atoms": "S–O", "angstrom": 3.04}, "hydrogens_on_no_anion": 0, "oxygens_with_two_or_more_hydrogens": 2, "quench_ps": 14.4, "structure_from_learned_potential": {"lattice_angstrom": [[11.0, 0.0, 0.0], [-5.5, 9.526, 0.0], [0.0, 0.0, 25.362]], "sites_fractional": [["Mo", 0.1501, 0.6404, 0.0627], ["S", 0.8165, 0.3062, 0.0013], ["S", 0.8167, 0.3072, 0.1239], ["Mo", 0.3166, 0.9732, 0.0627], ["S", 0.9834, 0.6401, 0.0013], ["S", 0.983, 0.6401, 0.1239], ["Mo", 0.1509, 0.139, 0.0627], ["S", 0.8168, 0.8061, 0.0013], ["S", 0.8164, 0.8053, 0.124], ["Mo", 0.3176, 0.473, 0.0628], ["S", 0.9817, 0.1372, 0.0024], ["S", 0.9825, 0.1389, 0.1229], ["Mo", 0.4829, 0.8064, 0.0628], ["S", 0.1501, 0.4723, 0.002], ["S", 0.1503, 0.4735, 0.1238], ["Mo", 0.4838, 0.3066, 0.0628], ["S", 0.1502, 0.9728, 0.0013], ["S", 0.1499, 0.9728, 0.124], ["Mo", 0.6504, 0.6395, 0.0625], ["S", 0.3172, 0.3059, 0.0015], ["S", 0.3173, 0.3068, 0.1242], ["Mo", 0.8143, 0.9704, 0.063], ["S", 0.4836, 0.6404, 0.0015], ["S", 0.484, 0.6403, 0.1238], ["Mo", 0.6497, 0.1395, 0.0628], ["S", 0.317, 0.8072, 0.0015], ["S", 0.3167, 0.8071, 0.124], ["Mo", 0.8167, 0.4733, 0.0625], ["S", 0.4833, 0.14, 0.0015], ["S", 0.4832, 0.1401, 0.1241], ["Mo", 0.9834, 0.8064, 0.0626], ["S", 0.6501, 0.4728, 0.0014], ["S", 0.6506, 0.4736, 0.1237], ["Mo", 0.9824, 0.3061, 0.0626], ["S", 0.6488, 0.9722, 0.0018], ["S", 0.6489, 0.9728, 0.1243], ["O", 0.7678, 0.8571, 0.7176], ["Ti", 0.6659, 0.6989, 0.7595], ["La", 0.6571, 0.8378, 0.5039], ["O", 0.569, 0.4304, 0.5435], ["O", 0.7155, 0.0502, 0.8801], ["O", 0.8902, 0.3646, 0.4654], ["O", 0.9097, 0.6105, 0.6058], ["O", 0.097, 0.8136, 0.7352], ["O", 0.557, 0.7586, 0.7892], ["O", 0.967, 0.5721, 0.7985], ["Ti", 0.8846, 0.1917, 0.4777], ["O", 0.3434, 0.4727, 0.8848], ["Ti", 0.979, 0.7661, 0.565], ["O", 0.9395, 0.6259, 0.5041], ["O", 0.7495, 0.1804, 0.6523], ["Ti", 0.4022, 0.1748, 0.6857], ["Ti", 0.4324, 0.4227, 0.5045], ["O", 0.1914, 0.4968, 0.4577], ["O", 0.817, 0.6168, 0.7121], ["Ti", 0.1401, 0.3982, 0.8494], ["Ti", 0.3284, 0.7255, 0.6603], ["Ti", 0.0221, 0.7094, 0.6808], ["O", 0.6335, 0.5018, 0.3363], ["O", 0.5896, 0.9156, 0.4121], ["Ti", 0.1748, 0.4025, 0.3932], ["O", 0.5299, 0.8453, 0.6734], ["O", 0.168, 0.8473, 0.5455], ["Ti", 0.8038, 0.5141, 0.3502], ["O", 0.7109, 0.6, 0.8095], ["Ti", 0.8424, 0.6891, 0.4588], ["Ti", 0.6699, 0.1201, 0.5851], ["La", 0.3083, 0.4285, 0.7277], ["O", 0.4176, 0.0482, 0.488], ["O", 0.463, 0.6056, 0.4908], ["O", 0.4132, 0.3631, 0.6527], ["O", 0.1154, 0.9828, 0.3469], ["Ti", 0.5554, 0.5865, 0.3746], ["Ti", 0.3077, 0.6018, 0.5282], ["O", 0.904, 0.0201, 0.4673], ["Ti", 0.2824, 0.2923, 0.6024], ["O", 0.9843, 0.837, 0.4252], ["O", 0.3776, 0.7511, 0.5774], ["Ti", 0.1539, 0.1085, 0.7869], ["Ti", 0.6684, 0.9078, 0.3509], ["O", 0.3785, 0.8055, 0.4839], ["Ti", 0.6635, 0.1878, 0.7124], ["O", 0.4483, 0.9236, 0.8163], ["Ti", 0.799, 0.5253, 0.7733], ["Ti", 0.0864, 0.1126, 0.5115], ["O", 0.6709, 0.047, 0.3087], ["O", 0.095, 0.664, 0.4211], ["O", 0.8245, 0.7586, 0.5227], ["O", 0.1773, 0.9951, 0.8253], ["O", 0.7865, 0.3468, 0.3253], ["O", 0.8835, 0.0345, 0.6524], ["O", 0.9944, 0.5166, 0.6951], ["O", 0.4811, 0.1743, 0.3004], ["La", 0.2011, 0.7857, 0.8082], ["La", 0.6646, 0.5186, 0.6344], ["O", 0.4726, 0.0611, 0.7162], ["O", 0.3157, 0.4615, 0.5644], ["Ti", 0.8839, 0.0649, 0.728], ["La", 0.9472, 0.2362, 0.3079], ["O", 0.0324, 0.99, 0.5634], ["Ti", 0.0131, 0.0621, 0.3998], ["O", 0.2993, 0.9131, 0.3863], ["Ti", 0.5103, 0.8847, 0.7594], ["O", 0.5939, 0.2983, 0.6775], ["O", 0.2094, 0.2932, 0.8111], ["La", 0.3472, 0.2113, 0.3668], ["Ti", 0.0518, 0.0301, 0.6444], ["Ti", 0.6907, 0.8656, 0.6446], ["O", 0.7077, 0.0548, 0.7493], ["O", 0.6851, 0.6936, 0.4272], ["O", 0.3211, 0.2797, 0.2743], ["O", 0.3273, 0.7567, 0.7352], ["O", 0.9432, 0.0577, 0.8013], ["O", 0.0684, 0.2179, 0.2424], ["O", 0.9749, 0.2668, 0.7203], ["O", 0.5457, 0.568, 0.7166], ["O", 0.1374, 0.223, 0.3557], ["O", 0.1692, 0.5723, 0.8792], ["O", 0.2791, 0.2351, 0.5309], ["Ti", 0.4379, 0.9533, 0.4334], ["Ti", 0.0985, 0.7979, 0.3813], ["O", 0.4752, 0.3597, 0.4455], ["O", 0.7003, 0.0962, 0.4985], ["O", 0.4814, 0.0482, 0.5871], ["O", 0.9434, 0.3125, 0.8241], ["O", 0.7638, 0.3398, 0.7588], ["O", 0.9868, 0.8414, 0.64], ["La", 0.6446, 0.2998, 0.4845], ["O", 0.1647, 0.1146, 0.4437], ["O", 0.1671, 0.4967, 0.7823], ["O", 0.6979, 0.966, 0.5822], ["O", 0.2551, 0.1073, 0.6346], ["O", 0.5731, 0.7252, 0.3311], ["Ti", 0.9844, 0.4196, 0.7566], ["O", 0.8567, 0.9811, 0.3509], ["O", 0.1165, 0.5466, 0.5438], ["O", 0.3271, 0.2065, 0.7431], ["Ti", 0.6169, 0.1745, 0.3321], ["O", 0.1907, 0.7607, 0.6448], ["O", 0.1214, 0.248, 0.6315], ["O", 0.6544, 0.7162, 0.6092], ["O", 0.7839, 0.512, 0.4206], ["La", 0.0023, 0.3915, 0.6197], ["O", 0.7679, 0.3028, 0.5652], ["O", 0.1053, 0.4548, 0.3442], ["O", 0.2489, 0.5387, 0.6604], ["O", 0.0419, 0.2408, 0.8949], ["O", 0.5599, 0.1529, 0.4008], ["O", 0.963, 0.675, 0.3326], ["O", 0.3671, 0.4659, 0.3786], ["O", 0.0157, 0.233, 0.5289], ["O", 0.9718, 0.2239, 0.4104], ["Ti", 0.3497, 0.9031, 0.5433], ["Ti", 0.0388, 0.5381, 0.4774], ["Ti", 0.8899, 0.1421, 0.8532], ["O", 0.0617, 0.0581, 0.7181], ["H", 0.0763, 0.9776, 0.3125], ["H", 0.0536, 0.2001, 0.205], ["H", 0.2295, 0.2601, 0.2589], ["H", 0.3707, 0.2562, 0.2487], ["H", 0.3825, 0.5399, 0.9133], ["H", 0.3745, 0.4054, 0.8887], ["H", 0.6228, 0.0052, 0.8636], ["H", 0.1514, 0.5732, 0.9164]]}, "structure_after_r2scan": {"lattice_angstrom": [[11.0, 0.0, 0.0], [-5.5, 9.526, 0.0], [0.0, 0.0, 25.362]], "sites_fractional": [["Mo", 0.1364, 0.5637, 0.0656], ["S", 0.8032, 0.2307, 0.0034], ["S", 0.8036, 0.23, 0.1268], ["Mo", 0.3032, 0.8974, 0.0651], ["S", 0.9697, 0.5634, 0.0038], ["S", 0.9694, 0.5638, 0.1269], ["Mo", 0.1365, 0.0634, 0.0644], ["S", 0.8027, 0.7296, 0.0033], ["S", 0.803, 0.7304, 0.1266], ["Mo", 0.303, 0.3969, 0.0651], ["S", 0.9688, 0.0632, 0.0031], ["S", 0.9692, 0.0624, 0.1253], ["Mo", 0.4701, 0.7303, 0.0656], ["S", 0.1371, 0.3981, 0.0038], ["S", 0.1363, 0.3967, 0.1267], ["Mo", 0.4695, 0.2301, 0.065], ["S", 0.1364, 0.8965, 0.0032], ["S", 0.1364, 0.8974, 0.1265], ["Mo", 0.6366, 0.5634, 0.0653], ["S", 0.3032, 0.2306, 0.0031], ["S", 0.3024, 0.2296, 0.1265], ["Mo", 0.802, 0.896, 0.0647], ["S", 0.4705, 0.5641, 0.004], ["S", 0.4696, 0.563, 0.127], ["Mo", 0.6366, 0.0635, 0.065], ["S", 0.3037, 0.7306, 0.0041], ["S", 0.3032, 0.7309, 0.127], ["Mo", 0.803, 0.3967, 0.0654], ["S", 0.4699, 0.0637, 0.0034], ["S", 0.4699, 0.0638, 0.1266], ["Mo", 0.9697, 0.7304, 0.0651], ["S", 0.6366, 0.3969, 0.0037], ["S", 0.6359, 0.3964, 0.1268], ["Mo", 0.9699, 0.2307, 0.0647], ["S", 0.6352, 0.8962, 0.0034], ["S", 0.6368, 0.8972, 0.1268], ["O", 0.7673, 0.8762, 0.7182], ["Ti", 0.6629, 0.7112, 0.7582], ["La", 0.6636, 0.862, 0.5033], ["O", 0.575, 0.4551, 0.5428], ["O", 0.7277, 0.0657, 0.8856], ["O", 0.8936, 0.3878, 0.4647], ["O", 0.9127, 0.6304, 0.6065], ["O", 0.097, 0.8301, 0.7368], ["O", 0.56, 0.7742, 0.7913], ["O", 0.9643, 0.5887, 0.8007], ["Ti", 0.8906, 0.2161, 0.4774], ["O", 0.3663, 0.5055, 0.8783], ["Ti", 0.9819, 0.7862, 0.5645], ["O", 0.9469, 0.6521, 0.5039], ["O", 0.7535, 0.2061, 0.6526], ["Ti", 0.4056, 0.1955, 0.6849], ["Ti", 0.4371, 0.4472, 0.5042], ["O", 0.1939, 0.5221, 0.4559], ["O", 0.8154, 0.6384, 0.714], ["Ti", 0.1482, 0.4174, 0.8497], ["Ti", 0.3326, 0.7507, 0.6602], ["Ti", 0.0228, 0.7297, 0.6814], ["O", 0.6314, 0.5168, 0.3371], ["O", 0.5909, 0.9357, 0.4115], ["Ti", 0.1775, 0.4255, 0.3913], ["O", 0.5346, 0.8704, 0.6726], ["O", 0.1723, 0.8728, 0.5466], ["Ti", 0.8045, 0.5342, 0.3502], ["O", 0.6959, 0.6027, 0.8087], ["Ti", 0.8478, 0.7117, 0.4578], ["Ti", 0.677, 0.1438, 0.5848], ["La", 0.2959, 0.4381, 0.7236], ["O", 0.4224, 0.0712, 0.487], ["O", 0.4672, 0.6302, 0.4907], ["O", 0.4168, 0.3836, 0.6504], ["O", 0.1195, 0.0078, 0.3456], ["Ti", 0.5594, 0.6094, 0.3741], ["Ti", 0.3113, 0.6279, 0.5275], ["O", 0.9095, 0.0448, 0.4668], ["Ti", 0.2833, 0.3156, 0.6013], ["O", 0.9887, 0.8618, 0.4244], ["O", 0.3813, 0.7766, 0.5768], ["Ti", 0.1576, 0.1265, 0.7869], ["Ti", 0.6715, 0.929, 0.3505], ["O", 0.3769, 0.8264, 0.4832], ["Ti", 0.6646, 0.2069, 0.7128], ["O", 0.4528, 0.9425, 0.8168], ["Ti", 0.7966, 0.5398, 0.7738], ["Ti", 0.0912, 0.1352, 0.5105], ["O", 0.6745, 0.0683, 0.3084], ["O", 0.0913, 0.6843, 0.4184], ["O", 0.8302, 0.7824, 0.5217], ["O", 0.1815, 0.0128, 0.8251], ["O", 0.7902, 0.3677, 0.3254], ["O", 0.887, 0.0582, 0.6537], ["O", 0.9924, 0.5364, 0.6972], ["O", 0.4853, 0.1984, 0.2986], ["La", 0.2035, 0.8001, 0.809], ["La", 0.6655, 0.5398, 0.6343], ["O", 0.4736, 0.0807, 0.7136], ["O", 0.318, 0.4842, 0.5634], ["Ti", 0.8862, 0.0831, 0.7292], ["La", 0.9486, 0.2531, 0.3064], ["O", 0.0353, 0.0154, 0.5637], ["Ti", 0.0184, 0.086, 0.399], ["O", 0.2998, 0.9342, 0.386], ["Ti", 0.5157, 0.9014, 0.7609], ["O", 0.5981, 0.3236, 0.6807], ["O", 0.2128, 0.3129, 0.8098], ["La", 0.3531, 0.2376, 0.3656], ["Ti", 0.0547, 0.0514, 0.6442], ["Ti", 0.6952, 0.8885, 0.645], ["O", 0.71, 0.0744, 0.7495], ["O", 0.6905, 0.7175, 0.4263], ["O", 0.3175, 0.2973, 0.2717], ["O", 0.333, 0.7783, 0.7353], ["O", 0.9484, 0.0776, 0.8024], ["O", 0.0519, 0.2074, 0.2402], ["O", 0.9795, 0.2874, 0.7224], ["O", 0.5385, 0.5892, 0.7145], ["O", 0.1408, 0.2471, 0.3549], ["O", 0.1793, 0.5911, 0.8811], ["O", 0.2832, 0.2579, 0.53], ["Ti", 0.4397, 0.9748, 0.4319], ["Ti", 0.0981, 0.8207, 0.3789], ["O", 0.4775, 0.3822, 0.4452], ["O", 0.7057, 0.1187, 0.4979], ["O", 0.489, 0.0744, 0.5857], ["O", 0.9508, 0.3312, 0.8264], ["O", 0.7657, 0.3555, 0.7608], ["O", 0.9892, 0.863, 0.6404], ["La", 0.6462, 0.3203, 0.4836], ["O", 0.1702, 0.137, 0.4427], ["O", 0.17, 0.5191, 0.7831], ["O", 0.7051, 0.9904, 0.5823], ["O", 0.2559, 0.1284, 0.6344], ["O", 0.5798, 0.747, 0.3296], ["Ti", 0.9859, 0.4381, 0.7586], ["O", 0.8604, 0.0054, 0.3512], ["O", 0.1205, 0.5712, 0.5429], ["O", 0.3282, 0.2247, 0.7419], ["Ti", 0.6197, 0.1965, 0.331], ["O", 0.1916, 0.7819, 0.6459], ["O", 0.1273, 0.2755, 0.6345], ["O", 0.661, 0.7403, 0.6088], ["O", 0.7862, 0.5328, 0.4209], ["La", 0.0033, 0.4191, 0.6191], ["O", 0.7771, 0.3263, 0.5645], ["O", 0.1079, 0.4743, 0.3411], ["O", 0.2498, 0.5637, 0.6593], ["O", 0.0552, 0.2595, 0.896], ["O", 0.5606, 0.1756, 0.3993], ["O", 0.958, 0.698, 0.3314], ["O", 0.3705, 0.4888, 0.3781], ["O", 0.0236, 0.2581, 0.5283], ["O", 0.9771, 0.2486, 0.4098], ["Ti", 0.3546, 0.9287, 0.5422], ["Ti", 0.043, 0.5611, 0.4757], ["Ti", 0.9006, 0.1615, 0.856], ["O", 0.0643, 0.0781, 0.7184], ["H", 0.083, 0.0066, 0.3109], ["H", 0.0267, 0.1518, 0.2086], ["H", 0.2232, 0.2664, 0.2564], ["H", 0.3707, 0.2742, 0.2477], ["H", 0.4253, 0.6063, 0.8805], ["H", 0.4234, 0.4693, 0.8645], ["H", 0.636, 0.0244, 0.8688], ["H", 0.1975, 0.607, 0.9183]]}, "definitions": "The barrier for holes is the channel's valence edge less the insulator's, and that for electrons is the insulator's conduction edge less the channel's. By our own rule, the glass's valence edge passes over one filled level for every 20 anions, which in oxides usually puts it 0.2 to 0.7 eV under the highest, and with nitrogen can put it further. Its conduction edge passes over up to as many empty levels that are spread over fewer than ten atoms.", "run_times": ["r²SCAN and HSE06 on the channel in our DFT code, 2 runs (3 to 12 atoms): 8 to 30 s each on 16 vCPUs (AMD EPYC, Intel Xeon).", "melt, quench and vibrations of the glass with PET-MAD, 6 runs (116 atoms): 938 to 2,749 s each on 4 vCPUs (AMD EPYC, Intel Xeon).", "r²SCAN relaxation of the glass in our DFT code, 6 runs (116 atoms): 180 to 1,814 s each on 16 vCPUs (AMD EPYC, Intel Xeon).", "levels of the glass in our DFT code, once with HSE06 and twice with dielectric-dependent PBE0, 6 runs (116 atoms): 400 to 1,444 s each on 16 vCPUs (AMD EPYC, Intel Xeon).", "melt and quench of the film with PET-MAD, 16 runs (128 atoms): 2,041 to 2,748 s each on 4 vCPUs (AMD EPYC).", "relaxation of the sheet on the film with PET-MAD and D3, 16 runs (164 atoms): 357 to 690 s each on 4 vCPUs (AMD EPYC).", "r²SCAN+rVV10 relaxation of the stack in our DFT code, 15 runs (164 atoms): 71 to 168 s each on 16 vCPUs (AMD EPYC, Intel Xeon).", "r²SCAN+rVV10 relaxation of the stack in our DFT code, with no result as it stopped with an error, 2 runs: 251 to 254 s each on 16 vCPUs (AMD EPYC)."]}